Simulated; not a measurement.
{"formula": "SnRuSe", "space_group": "P2_1/c", "property": "orbital make-up of the electronic states", "method": {"name": "r²SCAN, with Löwdin's projections of the states", "program": "our DFT code", "known_error": "In our tests on 61 crystals, our DFT code and VASP agreed within 0.05 eV on a centre and 1 point on a share nine times in ten, but another choice of orbitals often changes a share by 10 to 60% of itself, and typically moves a centre by 0.1 eV, or by 0.3 for an early metal's d and 0.7 for a metal's p."}, "notes": ["Our DFT code projects the states on free atoms' orbitals, made orthogonal by Löwdin's method, and our own script averages over energy, so counts and shares are approximate.", "A shell's centre is the mean energy of the middle 80% of its filled states, over all its element's atoms, and its marks are the means around their 10% and 90% points. Its count includes its share of the bonds, so a formally empty shell has one too.", "Energies are from the Fermi level, and states are counted down to −12 eV, or −17 for Sn 5s, Sn 5p and Se 4p. A shell may have gaps between its marks, so its centre is a mean and needn't be a level. Weight in a distant band can pull a mark far out, and the centre too.", "Densities of states are of both spins, and are converged to about 5%, except beside narrow peaks and in dips. Those at the Fermi level are averaged over about 0.1 eV, so beside a steep edge they take in its tail.", "The rest of the states lies in shells that aren't named, such as most elements' outer s, or in no orbital, as between the atoms. Most metals' empty p shells aren't projected on, so their neighbours' counts and shares take in part of that weight.", "These states are calculated without spin–orbit coupling, which would split Se 4p and Sn 5p."], "values": {"filled_shells": {"Sn 5s": {"electrons_per_atom": 1.5, "centre_eV": -6.81, "lower_mark_eV": -8.6, "upper_mark_eV": -3.0}, "Sn 5p": {"electrons_per_atom": 2.3, "centre_eV": -2.73, "lower_mark_eV": null, "upper_mark_eV": -0.5}, "Ru 4d": {"electrons_per_atom": 7.3, "centre_eV": -2.15, "lower_mark_eV": -5.0, "upper_mark_eV": -0.6}, "Se 4p": {"electrons_per_atom": 4.2, "centre_eV": -4.17, "lower_mark_eV": -6.3, "upper_mark_eV": -1.3}}, "states_at_the_fermi_level_per_eV_per_atom": 0.69, "mean_states_per_eV_per_atom_in_ranges_from_the_fermi_level": {"−1.5 to 0 eV": 0.97, "−0.3 to 0 eV": 0.67, "0 to 0.3 eV": 0.85, "0 to 1.5 eV": 0.24}, "shares_at_the_fermi_level_percent": {"Ru 4d": 51, "Sn 5p": 23, "Se 4p": 20, "Sn 5s": 2, "the rest": 5}, "states_at_the_fermi_level_per_eV_per_atom_of_its_element": {"Sn 5s": 0.031, "Sn 5p": 0.46, "Ru 4d": 1.04, "Se 4p": 0.42}}, "structure": {"cell": {"a": 6.462, "b": 6.33, "c": 6.465, "beta": 112.68}, "sites": [["Sn", "4e", 0.1309, 0.1391, 0.3768], ["Ru", "4e", 0.3006, 0.5077, 0.3126], ["Se", "4e", 0.3476, 0.6352, 0.6793]], "relaxed_in": "r²SCAN", "starting_structure": "a calculated one from the Alexandria database"}, "ground_state": {"method": "r²SCAN", "program": "our DFT code", "energy_above_hull_meV_per_atom": 88, "magnetic_order": "none"}, "notes_on_the_results": {"notes": ["Part of Sn 5p lies far down, among the s bands, which pull its lower mark down to −7.9 eV, so that isn't given as a value.", "Within 1.5 eV of the Fermi level the density of states, per eV and atom and averaged over about 0.1 eV, is highest (1.23) at −1.20 eV. It stays above half of that from −2.28 to +0.33 eV, which reaches beyond those 1.5 eV. Unaveraged, it is under 0.002, as in a gap or a very light band, from about +0.68 to +1.33 eV."]}, "run_times": {"this_property": ["Our DFT code, r²SCAN single point with density of states (12 atoms, 6×6×6 k-mesh, 11×11×11 k-mesh for the density of states): 55 s on 16 vCPUs (AMD EPYC)."]}}